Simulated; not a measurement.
{"material": "amorphous Ge₅₀Pb₃₆Al₁₄ oxide", "nominal_atomic_percent": {"Al": 5.45, "Ge": 19.46, "O": 61.09, "Pb": 14.01}, "how_its_cells_were_made": "The learned potential PET-MAD-S 1.6 cooled 6 melts of about 100 atoms (starting temperature 3400 to 3800 K) at 76 to 84 K/ps, with its pressure corrected to DFT's, to 45% of their starting temperature, and then to 300 K in a few ps. VASP, in r²SCAN+rVV10 without spin, then relaxed each glass's atoms and volume at 0 K. Springs kept the hot anions from pairing. So fast a quench leaves more disorder than a real glass has, and the composition may really crystallise or unmix.", "cell": "Number 1 of 6. One cell's values scatter about the glass's.", "atoms_in_the_cell": {"Al": 6, "Ge": 19, "O": 61, "Pb": 14}, "structure": {"method": "A learned potential's quench, last relaxed in r²SCAN+rVV10 by our DFT code.", "cubic_cell_side_angstrom": 11.916, "positions_angstrom": {"Al": [[7.92, 3.31, 2.94], [10.59, 2.97, 1.44], [5.55, 6.47, 11.86], [11.55, 3.32, 4.7], [11.91, 0.46, 11.5], [2.13, 8.53, 6.81]], "Ge": [[4.83, 7.11, 6.86], [0.25, 3.59, 10.72], [7.37, 0.66, 7.98], [6.7, 5.32, 8.94], [3.52, 10.92, 11.5], [10.08, 5.49, 3.2], [11.77, 6.25, 5.84], [8.75, 8.83, 9.92], [8.79, 1.66, 5.46], [6.15, 9.36, 11.56], [9.1, 6.72, 7.44], [10.72, 11.13, 5.09], [1.51, 10.38, 1.82], [0.31, 0.92, 3.04], [6.81, 9.18, 2.68], [1.5, 10.84, 9.14], [2.55, 1.62, 9.97], [5.02, 2.42, 2.53], [9.03, 0.1, 10.49]], "O": [[7.18, 10.93, 7.53], [1.15, 7.36, 5.97], [1.06, 1.9, 10.96], [8.38, 5.5, 8.49], [3.45, 0.75, 11.22], [4.98, 8.13, 11.74], [8.55, 4.81, 3.66], [0.75, 2.08, 4.24], [8.03, 8.13, 3.34], [9.53, 10.39, 10.13], [0.1, 11.61, 9.82], [3.4, 7.71, 7.73], [5.22, 10.82, 11.23], [4.12, 5.47, 11.73], [6.99, 9.24, 10.01], [7.56, 1.9, 6.71], [1.65, 11.69, 3.08], [0.58, 11.08, 0.55], [11.78, 1.64, 1.5], [3.8, 2.93, 1.4], [6.35, 3.64, 9.19], [0.15, 11.67, 6.04], [1.42, 9.82, 7.78], [8.88, 2.8, 1.59], [11.77, 3.45, 9.07], [1.6, 4.6, 11.18], [10.25, 0.94, 11.37], [4.51, 1.71, 4.03], [10.8, 6.31, 7.29], [3.2, 10.43, 1.23], [6.02, 8.37, 7.06], [0.37, 4.62, 5.55], [8.02, 1.87, 3.95], [6.76, 6.29, 1.18], [9.21, 7.81, 11.19], [5.83, 0.98, 1.75], [5.42, 5.65, 7.74], [11.01, 3.92, 3.03], [6.95, 10.77, 3.45], [10.37, 9.47, 4.86], [4.43, 6.64, 5.26], [3.42, 2.98, 9.42], [2.55, 10.07, 10.33], [10.98, 3.85, 0.02], [6.49, 6.26, 10.37], [5.25, 8.49, 2.95], [5.86, 1.07, 8.78], [10.88, 6.62, 4.31], [7.55, 0.31, 11.34], [10.08, 6.41, 1.76], [8.32, 6.91, 5.94], [10.21, 2.67, 5.66], [6.25, 3.67, 2.67], [2.33, 0.48, 8.62], [8.87, 0.96, 8.92], [0.98, 8.93, 2.52], [9.31, 0.02, 5.84], [9.04, 8.31, 8.26], [7.23, 9.65, 0.99], [10.78, 11.9, 3.47], [2.84, 9.45, 5.46]], "Pb": [[6.5, 6.22, 3.51], [2.3, 11.64, 5.69], [5.87, 1.87, 11.08], [11.14, 1.56, 8.0], [2.67, 4.77, 1.34], [8.1, 0.28, 1.83], [5.03, 2.87, 7.57], [8.01, 9.15, 5.71], [4.76, 11.49, 3.36], [5.33, 10.02, 8.35], [3.12, 5.38, 9.74], [8.68, 5.78, 11.87], [3.13, 7.86, 3.84], [10.43, 8.67, 2.59]]}}, "density": {"method": "The volume that VASP's r²SCAN+rVV10 gave after the learned potential's quench.", "known_error": "It was 4% from the measured density (root mean square) in 45 oxide glasses and dense films.", "g_per_cm3": 5.32}, "thermal_conductivity": {"method": "Calculated by the harmonic theory of Allen and Feldman, in r²SCAN+rVV10 without spin, by our plane-wave PAW DFT code. That relaxed the cell's atoms again at its volume, to 0.003 eV/Å, and found its force constants by perturbation theory, at 500 eV and Γ. They were interpolated to 4×4×4 wavevectors, with the long-ranged forces of the Born charges. A mode's diffusivity sums its couplings to the others by the heat flux, and we gave that sum's delta function a Gaussian's standard deviation of 0.96 meV, which is four spacings of the lower half of the modes. The modes have Bose–Einstein statistics, and the structure is frozen at every temperature. Anharmonicity, the long free paths of sound waves, any electrons' heat and a film's interfaces are left out.", "known_error": "It usually reads low, and it failed its check on films. For about 55 bulk oxide glasses at room temperature, it gave a median 0.8 of the measured value, and 0.65 to 1.1 for eight in ten. About a quarter of those were measured as diffusivities, which we multiplied by our own heat capacities. For 19 oxide and nitride films the median was 0.8 too, but that range was 0.5 to 1.6, and it predicted the changes between one laboratory's films no better than assuming none. In–Zn and In–Ga–Zn oxides read 0.45 to 0.75, and no oxide of Hf or Zr could be checked. Other temperatures are nearly unchecked, and the cold values can be much lower still, as Si₃N₄'s was at 100 K.", "at_300_k_w_per_m_k": 0.376, "along_x_y_and_z_at_300_k_w_per_m_k": [0.355, 0.398, 0.375], "by_temperature_w_per_m_k": {"100 K": 0.234, "150 K": 0.294, "200 K": 0.332, "250 K": 0.357, "300 K": 0.376, "400 K": 0.399, "500 K": 0.413, "600 K": 0.422}}, "dielectric_response": {"method": "Perturbation theory in r²SCAN+rVV10 by our DFT code, on a shifted 2×2×2 mesh, with the ions' part from the harmonic modes at Γ. One soft mode can dominate that part in a cell.", "known_error": "These weren't themselves checked against measurements. In 356 oxide cells both constants were a median 2% above those of a method in VASP, whose static constant erred by about 25% against measured oxides. That one was 1.6 to 1.8 times too high for five of nine films with much La or Zr, and only 0.4 to 0.6 of the four highest measured constants, those of Nb₂O₅, SrTa₂O₆, LaLuO₃ and a bismuth borate.", "electronic_dielectric_constant": 3.33, "static_dielectric_constant": 11.3, "mean_born_charges_e": {"Al": 2.75, "Ge": 3.24, "O": -1.92, "Pb": 2.79}}, "run_times": ["r²SCAN+rVV10 relaxation, perturbation theory with a field and Allen–Feldman sums in our DFT code (100 atoms): 843 s on 16 vCPUs (AMD EPYC)."]}